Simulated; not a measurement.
{"formula": "SrFeO3", "space_group": "C222_1", "property": "refractive index and optical absorption", "method": {"name": "r²SCAN+U by independent particles, moved to HSE06's gap, without excitons, local fields, phonons or spin–orbit coupling", "program": "dft", "known_error": "We have no test on magnets, and in our tests on 54 other crystals with direct gaps over 1.2 eV, it missed the refractive index measured below the gap by 3% on average."}, "notes": ["HSE06 can hold up moments and open a false gap in a compound that is really a metal, as many with one d electron or a mixed valence are.", "The onsets share the error of HSE06's gap. In our tests on 44 magnetic insulators of 3d metals, HSE06 missed the measured gap, mostly an edge of absorption, by 0.7 eV on average, and was usually too wide.", "Coordinates of k are in the reciprocal axes of the conventional cell.", "The remaining notes are on the crystal's structure and ground state.", "In our tests on oxides, the gap in r²SCAN with a U missed measured ones by 0.5 eV on average, and was about as often too wide as too narrow.", "r²SCAN+U can choose the wrong magnetic order, or give one to a crystal that really has none."], "caution": "Some of these results are doubtful; see the notes after them.", "values": {"refractive_index_at_long_wavelengths": 3.12, "electronic_permittivity": 9.75, "refractive_index_at_589_nm": 2.75, "refractive_index_at_589_nm_by_polarisation": {"along a": 2.69, "along b": 1.76, "along c": 3.56}, "birefringence_at_long_wavelengths": 0.396, "birefringence_at_589_nm": 1.801, "abbe_number": null, "onset_of_direct_absorption_at_1_per_μm_eV": 1.04, "onset_above_band_gap_eV": 0.02, "onset_of_direct_absorption_at_10_per_μm_eV": 1.06, "direct_absorption_at_589_nm_per_μm": 19, "efficiency_of_an_ideal_solar_cell_0.5_μm_thick_by_direct_absorption_percent": 30.8}, "structure": {"cell": {"a": 5.483, "b": 9.486, "c": 9.289}, "sites": [["Sr", "4a", 0.0202, 0, 0], ["Sr", "4b", 0, 0.3346, 0.25], ["Fe", "8c", 0.0145, 0.3344, 0.8877], ["O", "4a", 0.5465, 0, 0], ["O", "4b", 0, 0.8182, 0.25], ["O", "8c", 0.2235, 0.247, 0.4798], ["O", "8c", 0.2315, 0.4134, 0.7222]], "relaxed_in": "r²SCAN+U (U = 2.5 eV on Fe)", "starting_structure": "a guess, made by putting other elements into another crystal's structure, and relaxing or resizing it with learned potentials"}, "ground_state": {"method": "r²SCAN+U", "program": "dft", "energy_above_hull_meV_per_atom": 47, "magnetic_order": "antiferromagnetic"}, "notes_on_the_results": {"notes": ["Every transition is moved up by 0.84 eV, which makes the least direct gap 1.04 eV, as in HSE06. The band gap in HSE06 is 1.01 eV, and without phonons nothing is absorbed between the two.", "The transition across r²SCAN+U's least direct gap, at the zone-boundary point k = (0, 1, 0.5), is weak: its Kane energy 2|p|²/m is 0.21 eV, as a mean over polarisations (0.00 along a, 0.61 along b and 0.01 along c). No transition at that point up to 3.0 eV higher has a mean Kane energy of 1 eV. But absorption is strong just above that gap, so the transition across the least direct gap doesn't describe the edge.", "The polarisations' onsets lie close together: their spread, from where one reaches 1 per μm to where all do, is 0.07 eV.", "Up to 8 eV, the mean ε₂, smoothed by 0.1 eV, has peaks of 8.0 at 1.2 eV, 6.8 at 2.0 eV, 10 at 2.5 eV and 6.5 at 3.8 eV.", "Light of 589 nm lies above the direct gap, so the index there is the real part of a complex one, which we haven't tested and which can change fast with the wavelength. The mean index doesn't rise from 656 nm to 486, where it is 3.78 and 2.87, so it has no Abbe number.", "Sunlight (AM1.5G) offers 47.5 mA/cm² above the band gap of 1.01 eV, of which a film 500 nm thick on a mirror, with no reflection at its front, absorbs 46.3. With only the radiative loss of a perfect absorber with that gap, a film's efficiency would be 30.8%. That is as uncertain as the absorption near the edge.", "The shift exceeds the gap that it corrects, so the strength of the absorption near the edge is uncertain. Where that absorption is strong, the index is uncertain too, even at long wavelengths. In a magnet one shift for all transitions is crude, and those within an ion's own shell, which colour many such crystals, are missing.", "The remaining notes are on the crystal's structure and ground state.", "The crystal lies 47 meV per atom above another structure of this formula, one from the Materials Project in space group Pm-3m."]}, "run_times": {"this_property": ["HSE06 single point with band energies (20 atoms, 32 k-points, bands at 3 k-points, spin-polarised): 65 s on 16 vCPUs (AMD EPYC).", "r²SCAN+U single point with independent-particle optics (20 atoms, 180 k-points, 183 bands, k·p interpolation between the k-points, spin-polarised): 1.9 min on 16 vCPUs (AMD EPYC).", "r²SCAN+U single point with independent-particle optics (20 atoms, 180 k-points, 1 k-point for the optics, 64 empty bands, spin-polarised): 82 s on 16 vCPUs (AMD EPYC).", "Together these used 69 vCPU-minutes."]}}